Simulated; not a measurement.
{"formula": "C5H6O3", "space_group": "P2_1/c", "property": "Bader charges", "method": {"name": "r²SCAN+rVV10, with Bader's analysis of the density", "program": "our DFT code", "known_error": "In our tests on over 100 crystals, our DFT code's and VASP's mean charges of an element differed by 0.01 e in the median, and by about 0.3 e at most, in perchlorates, where our DFT code's match a calculation with all the electrons."}, "notes": ["Sites are numbered by element in the order of the structure's list, and are given only where an element's atoms differ by 0.05 e or more.", "A Bader charge is not an oxidation state: in a salt it's usually smaller, and in an alloy it also counts how the atoms share the space.", "Our own script averages the atoms' charges, and gives any maximum of the density on a bond between two like atoms of a non-metal or metalloid to those atoms.", "The remaining notes are on the crystal's structure and ground state.", "In a crystal of molecules, the gap in r²SCAN+rVV10 was typically 35 to 45% narrower than by G₀W₀ in our tests."], "values": {"mean_charges_e": {"C": 0.53, "H": 0.18, "O": -1.24}, "charges_of_unlike_sites_e": {"C1": -0.07, "C2": 1.09, "C3": 0.03, "C4": -0.08, "C5": 1.66, "H1": 0.07, "H2": 0.08, "H3": 0.1, "H4": 0.09, "H5": 0.09, "H6": 0.66}, "mean_basin_volumes_Å3": {"C": 7.8, "H": 5.3, "O": 17.4}}, "structure": {"cell": {"a": 8.689, "b": 5.239, "c": 11.586, "beta": 108.15}, "sites": [["C", "4e", 0.1335, 0.1771, 0.1333], ["C", "4e", 0.161, 0.218, 0.2675], ["C", "4e", 0.2018, 0.0518, 0.6284], ["C", "4e", 0.256, 0.0373, 0.7708], ["C", "4e", 0.3365, 0.0304, 0.5748], ["H", "4e", 0.0086, 0.1403, 0.0787], ["H", "4e", 0.1086, 0.5882, 0.088], ["H", "4e", 0.2133, 0.0298, 0.1164], ["H", "4e", 0.2171, 0.629, 0.3111], ["H", "4e", 0.3863, 0.0646, 0.8135], ["H", "4e", 0.4421, 0.7007, -0.0042], ["O", "4e", 0.1172, 0.1045, 0.3422], ["O", "4e", 0.3531, 0.6997, 0.0352], ["O", "4e", 0.4272, 0.2097, 0.5727]], "relaxed_in": "r²SCAN+rVV10", "starting_structure": "a measured one from the Crystallography Open Database"}, "ground_state": {"method": "r²SCAN+rVV10", "program": "our DFT code", "energy_above_hull_meV_per_atom": 239, "magnetic_order": "none"}, "notes_on_the_results": {"notes": ["The remaining notes are on the crystal's structure and ground state.", "Its volume ends 5% smaller than in the measured structure from which it began. The calculation leaves out thermal and zero-point expansion.", "Another structure of this formula, a measured one (COD 2214563) in space group P2_12_12_1, made of separate C₅H₆O₃ molecules whose atoms are bonded differently, lies 53 meV per atom below the crystal."]}, "run_times": {"this_property": ["Our DFT code, r²SCAN+rVV10 single point with Bader charges (56 atoms, 90 k-points): 26 s on 16 vCPUs (AMD EPYC)."]}}